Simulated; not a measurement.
{"formula": "Ti2Co2Ag", "space_group": "P4/mbm", "property": "plasma frequency and Fermi velocity", "method": {"name": "r²SCAN", "program": "The DFT code and BoltzTraP2 26.3.1", "known_error": "In our tests on 28 metals, its plasma frequencies missed the measured ones by 13% in the median and were mostly too high, most of all in the magnets Fe and FeSn, at 1.7 and 2.6 times the measured."}, "notes": ["BoltzTraP2 interpolated the bands from 1695 irreducible k-points. The sums over the Fermi surface are at 300 K, without spin–orbit coupling. The plasma frequency is Drude's, unscreened. All electrons are taken to have one mean free path λ, which isn't calculated. Correlations that make electrons heavier are left out.", "These are the figures of the magnetic order that is given, and can change much with that order.", "The remaining notes are on the crystal's structure and ground state.", "r²SCAN puts the magnetic metals Cr, Fe and Co too low in energy beside many of their compounds, so one that has been made can seem unstable, most of all where that element is among its competing phases."], "caution": "The crystal's structure or ground state is in some doubt; see the notes after the results.", "values": {"plasma_frequency_eV": 2.67, "rms_fermi_velocity_1e5_m_per_s": 2.63, "resistivity_times_mean_free_path_1e-16_ohm_m2": 19.8, "lowest_plasma_frequency_eV": 2.57, "highest_plasma_frequency_eV": 2.88, "resistivity_times_mean_free_path_along_best_axis_1e-16_ohm_m2": 17.3, "resistivity_times_mean_free_path_along_worst_axis_1e-16_ohm_m2": 21.3}, "structure": {"cell": {"a": 6.944, "c": 2.876}, "sites": [["Ti", "4g", 0.1593, 0.6593, 0], ["Co", "4h", 0.3658, 0.8658, 0.5], ["Ag", "2b", 0, 0, 0.5]], "relaxed_in": "r²SCAN", "starting_structure": "a calculated one from the Alexandria database"}, "ground_state": {"method": "r²SCAN", "program": "dft", "energy_above_hull_meV_per_atom": 194, "magnetic_order": "antiferromagnetic"}, "notes_on_the_results": {"notes": ["The plasma frequency is 2.57 eV in the ab plane and 2.88 along c, with a root mean square of 2.67. On their own k-mesh, these sums have 0.55 states per eV and atom at the Fermi level.", "The resistivity times λ is 21.3 × 10⁻¹⁶ Ω m² in the ab plane and 17.3 along c, with a harmonic mean of 19.8.", "The remaining notes are on the crystal's structure and ground state.", "DFT often gives a metal weak moments that the real one lacks, so this one's may not be real."]}, "run_times": {"this_property": ["r²SCAN single point with band energies, 10 runs (10 atoms, 600 k-points, spin-polarised): from 17 s (bands at 99 k-points) to 96 s (bands at 565 k-points) on 16 vCPUs, summing to 8.9 min.", "BoltzTraP2, band interpolation and Boltzmann transport, 4 runs (10 atoms): from 4 s (14 bands, 99 irreducible k-points) to 20 s (16 bands, 1,695 irreducible k-points) on 4 vCPUs (AMD EPYC), summing to 34 s.", "Together these used 2.4 vCPU-hours."]}}